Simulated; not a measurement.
{"formula": "Na2AgSbI6", "space_group": "R3", "property": "Bader charges", "method": {"name": "r²SCAN+rVV10, with Bader's analysis of the density", "program": "our DFT code", "known_error": "In our tests on over 100 crystals, our DFT code's and VASP's mean charges of an element differed by 0.01 e in the median, and by about 0.3 e at most, in perchlorates, where our DFT code's match a calculation with all the electrons."}, "notes": ["A Bader charge is not an oxidation state: in a salt it's usually smaller, and in an alloy it also counts how the atoms share the space.", "Our own script averages the atoms' charges, and gives any maximum of the density on a bond between two like atoms of a non-metal or metalloid to those atoms.", "The values leave out spin–orbit coupling.", "The remaining notes are on the crystal's structure and ground state.", "r²SCAN+rVV10 puts Cu's and Ag's filled d levels too high, so such a compound's gap is typically 1 to 2 eV too narrow, and can close.", "With spin–orbit coupling a gap in r²SCAN+rVV10 is usually too narrow, so it needn't be nearer the real one than the gap without."], "values": {"mean_charges_e": {"Na": 0.86, "Ag": 0.42, "Sb": 1.04, "I": -0.53}, "mean_basin_volumes_Å3": {"Na": 10.1, "Ag": 21.0, "Sb": 23.5, "I": 49.0}}, "structure": {"cell": {"a": 7.746, "c": 20.9}, "sites": [["Na", "3a", 0, 0, 0], ["Na", "3a", 0, 0, 0.4948], ["Ag", "3a", 0, 0, 0.1892], ["Sb", "3a", 0, 0, 0.6841], ["I", "9b", 0.0281, 0.6863, 0.263], ["I", "9b", 0.0355, 0.3389, 0.7655]], "relaxed_in": "r²SCAN+rVV10", "starting_structure": "a calculated one from the Alexandria database"}, "ground_state": {"method": "r²SCAN+rVV10", "program": "our DFT code", "energy_above_hull_meV_per_atom": 32, "magnetic_order": "none"}, "run_times": {"this_property": ["Our DFT code, r²SCAN+rVV10 single point with Bader charges (10 atoms, 5×5×5 k-mesh): 27 s on 4 vCPUs (AMD EPYC)."]}}